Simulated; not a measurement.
{"formula": "C3H7NO2S", "space_group": "P2_12_12_1", "property": "Bader charges", "method": {"name": "r²SCAN+rVV10, with Bader's analysis of the density", "program": "our DFT code", "known_error": "In our tests on over 100 crystals, our DFT code's and VASP's mean charges of an element differed by 0.01 e in the median, and by about 0.3 e at most, in perchlorates, where our DFT code's match a calculation with all the electrons."}, "notes": ["Sites are numbered by element in the order of the structure's list, and are given only where an element's atoms differ by 0.05 e or more.", "A Bader charge is not an oxidation state: in a salt it's usually smaller, and in an alloy it also counts how the atoms share the space.", "Our own script averages the atoms' charges, and gives any maximum of the density on a bond between two like atoms of a non-metal or metalloid to those atoms.", "The remaining notes are on the crystal's structure and ground state.", "In a crystal of molecules, the gap in r²SCAN+rVV10 was typically 35 to 45% narrower than by G₀W₀ in our tests."], "values": {"mean_charges_e": {"C": 0.66, "H": 0.26, "O": -1.29, "N": -1.18, "S": -0.05}, "charges_of_unlike_sites_e": {"C1": 1.76, "C2": 0.31, "C3": -0.09, "H1": 0.52, "H2": 0.09, "H3": 0.03, "H4": 0.08, "H5": 0.1, "H6": 0.53, "H7": 0.48}, "mean_basin_volumes_Å3": {"C": 6.7, "H": 4.5, "O": 17.6, "N": 12.7, "S": 27.0}}, "structure": {"cell": {"a": 5.388, "b": 8.068, "c": 11.86}, "sites": [["C", "4a", 0.109, 0.1153, 0.1808], ["C", "4a", 0.1733, 0.5957, 0.3227], ["C", "4a", 0.2489, 0.4376, 0.3837], ["H", "4a", 0.0146, 0.2642, 0.8697], ["H", "4a", 0.0505, 0.5626, 0.8965], ["H", "4a", 0.1002, 0.8306, 0.0143], ["H", "4a", 0.2043, 0.3305, 0.3318], ["H", "4a", 0.2436, 0.5882, 0.2365], ["H", "4a", 0.2333, 0.85, 0.3359], ["H", "4a", 0.2504, 0.7508, 0.4606], ["O", "4a", 0.2015, 0.2291, 0.121], ["O", "4a", 0.2278, 0.0169, 0.2415], ["N", "4a", 0.2095, 0.2578, 0.876], ["S", "4a", 0.1052, 0.4115, 0.522]], "relaxed_in": "r²SCAN+rVV10", "starting_structure": "a measured one from the Crystallography Open Database"}, "ground_state": {"method": "r²SCAN+rVV10", "program": "our DFT code", "energy_above_hull_meV_per_atom": 119, "magnetic_order": "none"}, "run_times": {"this_property": ["Our DFT code, r²SCAN+rVV10 single point with Bader charges (56 atoms, 90 k-points): 44 s on 16 vCPUs (Intel Xeon)."]}}